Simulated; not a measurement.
{"formula": "V8Ga2P", "space_group": "C2/m", "property": "Bader charges", "method": {"name": "r²SCAN, with Bader's analysis of the density", "program": "our DFT code", "known_error": "In our tests on over 100 crystals, our DFT code's and VASP's mean charges of an element differed by 0.01 e in the median, and by about 0.3 e at most, in perchlorates, where our DFT code's match a calculation with all the electrons."}, "notes": ["Sites are numbered by element in the order of the structure's list, and are given only where an element's atoms differ by 0.05 e or more.", "A Bader charge is not an oxidation state: in a salt it's usually smaller, and in an alloy it also counts how the atoms share the space.", "Our own script averages the atoms' charges, and gives any maximum of the density on a bond between two like atoms of a non-metal or metalloid to those atoms.", "Electrons between the atoms, as in an electride, count as an atom's unless the density has a maximum there.", "The remaining notes are on the crystal's structure and ground state.", "r²SCAN can give a metal moments that are too large, or that the real one lacks, and can choose the wrong order."], "values": {"mean_charges_e": {"V": 0.4, "Ga": -0.86, "P": -1.48}, "charges_of_unlike_sites_e": {"V1": 0.36, "V2": 0.37, "V3": 0.36, "V4": 0.51}, "mean_basin_volumes_Å3": {"V": 12.0, "Ga": 16.2, "P": 17.4}}, "structure": {"cell": {"a": 14.315, "b": 4.328, "c": 4.717, "beta": 95.2}, "sites": [["V", "4i", 0.0853, 0, 0.5213], ["V", "4i", 0.1715, 0, 0.0925], ["V", "4i", 0.2674, 0, 0.6645], ["V", "4i", 0.4563, 0, 0.7489], ["Ga", "4i", 0.3514, 0, 0.2143], ["P", "2a", 0, 0, 0]], "relaxed_in": "r²SCAN", "starting_structure": "a calculated one from the Alexandria database"}, "ground_state": {"method": "r²SCAN", "program": "our DFT code", "energy_above_hull_meV_per_atom": 105, "magnetic_order": "antiferromagnetic"}, "run_times": {"this_property": ["Our DFT code, r²SCAN single point with Bader charges (22 atoms, 324 k-points, spin-polarised): 2.1 min on 16 vCPUs (AMD EPYC)."]}}